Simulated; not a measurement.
{"formula": "KUO3I", "space_group": "P2_1/m", "property": "refractive index and optical absorption", "method": {"name": "r²SCAN with spin–orbit coupling, by independent particles, with the shift that would give HSE06's gap without the coupling, and without excitons, local fields or phonons", "program": "dft", "known_error": "In our tests it missed 15 measured gaps of compounds of Tl, Pb or Bi by 0.4 eV on average, mostly too low, and eight refractive indices were 4% too high."}, "notes": ["Each transition is smeared by 0.1 eV, which limits how well an onset is placed.", "The remaining notes are on the crystal's structure and ground state.", "Where empty 5f levels set the gap, that in r²SCAN can be far narrower than a hybrid functional's, and we haven't tested it against measurement.", "With spin–orbit coupling a gap in r²SCAN is usually too narrow, so it needn't be nearer the real one than the gap without."], "caution": "Some of these results are doubtful; see the notes after them.", "values": {"refractive_index_at_long_wavelengths": 2.03, "electronic_permittivity": 4.14, "refractive_index_at_589_nm": 2.43, "refractive_index_at_589_nm_by_polarisation": {"at 18° from a": 1.95, "at 28° from c": 2.6, "along b": 2.67}, "birefringence_at_long_wavelengths": 0.216, "birefringence_at_589_nm": 0.719, "abbe_number": null, "onset_of_direct_absorption_at_1_per_μm_eV": 2.11, "onset_above_band_gap_eV": 0.0, "onset_of_direct_absorption_at_10_per_μm_eV": 2.32, "direct_absorption_at_589_nm_per_μm": 0, "efficiency_of_an_ideal_solar_cell_0.5_μm_thick_by_direct_absorption_percent": 20.3}, "structure": {"cell": {"a": 7.02, "b": 4.2, "c": 9.472, "beta": 99.76}, "sites": [["K", "2e", 0.1164, 0.25, 0.2043], ["U", "2e", 0.4056, 0.25, 0.844], ["O", "2e", 0.1608, 0.25, 0.8881], ["O", "2e", 0.5408, 0.25, 0.0789], ["O", "2e", 0.6438, 0.25, 0.7929], ["I", "2e", 0.741, 0.25, 0.4172]], "relaxed_in": "r²SCAN", "starting_structure": "a calculated one, made by putting other elements into a structure from the Materials Project or the Crystallography Open Database and relaxing it with the learned potential PET-OMat"}, "ground_state": {"method": "r²SCAN", "program": "dft", "energy_above_hull_meV_per_atom": 0, "magnetic_order": "none"}, "notes_on_the_results": {"notes": ["Every transition is moved up by 1.07 eV, which without the coupling would make the least direct gap 2.57 eV, as in HSE06. The coupling narrows r²SCAN's least direct gap by 0.45 eV, to 1.05 eV, which the shift makes 2.11 eV. It narrows r²SCAN's band gap by 0.45 eV, and the same change turns the 2.57 eV in HSE06 into 2.11 eV.", "Some polarisation reaches 1 per μm at 2.11 eV, and at 3.07 eV all of them do, a spread of 0.96 eV. The first polarisation lies at 29° from c and the last at 16° from a, 87° apart.", "Up to 9 eV, the mean ε₂, smoothed by 0.1 eV, has peaks of 1.9 at 2.4 eV and 1.7 at 4.9 eV.", "The mean index doesn't rise from 656 nm to 486, where it is 2.23 and 2.15, so it has no Abbe number.", "Sunlight (AM1.5G) offers 12.2 mA/cm² above the band gap of 2.11 eV, of which a film 500 nm thick on a mirror, with no reflection at its front, absorbs 12.2. With only the radiative loss of a perfect absorber with that gap, a film's efficiency would be 20.3%. That is as uncertain as the absorption near the edge.", "Without the coupling, by the same functional and shift, absorption would reach 1 per μm at 2.58 eV, which is 0.01 eV above its band gap of 2.57 eV; the spread between polarisations would be 0.46 eV; the index at 589 nm would be 2.17; a film's efficiency would be 10.9%.", "With an empty 5f shell, the real absorption can begin far under HSE06's gap. UO₃'s begins about 1 eV under it (Wei et al., Chem. Sci. 16, 6744, 2025), and uranyl salts absorb from 2.5 eV (Skrodzki et al., Sci. Rep. 8, 11629, 2018), though our HSE06 gives UO₂F₂ a gap of 5.0 eV. The shift exceeds the unshifted direct gap with the coupling, so the strength of the absorption near the edge is uncertain. r²SCAN misplaces the f levels of uranium, so the transitions from or to them are unreliable.", "HSE06's own gap with the coupling is 2.00 eV, where this spectrum takes 2.11."]}, "run_times": {"this_property": ["r²SCAN single point, 2 runs (12 atoms): 12 s (36 k-points) and 38 s (144 k-points) on 4 vCPUs (Intel Xeon).", "HSE06 single point with band energies (12 atoms, 72 k-points, bands at 4 k-points): 4.3 min on 16 vCPUs (Intel Xeon).", "r²SCAN+SOC single point with band energies (12 atoms, 36 k-points, with a search for the band edges over many further k-points): 14 s on 16 vCPUs (Intel Xeon).", "r²SCAN+SOC single point with independent-particle optics (12 atoms, 50 k-points, 1,350-point k-mesh for the optics, 152 empty bands): 38 min on 32 vCPUs (Intel Xeon).", "r²SCAN single point with independent-particle optics (12 atoms, 50 k-points, 1,350-point k-mesh for the optics, 134 bands): 98 s on 16 vCPUs (Intel Xeon).", "r²SCAN single point with independent-particle optics (12 atoms, 60 k-points, 30-point k-mesh for the optics, 134 bands, k·p interpolation between the k-points): 2.0 min on 4 vCPUs (Intel Xeon).", "Together these used 22 vCPU-hours."]}}